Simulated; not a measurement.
{"formula": "Cs2RbGaO3", "space_group": "C2/m", "property": "orbital make-up of the electronic states", "method": {"name": "r²SCAN, with Löwdin's projections of the states", "program": "our DFT code", "known_error": "In our tests on 61 crystals, our DFT code and VASP agreed within 0.05 eV on a centre and 1 point on a share nine times in ten, but another choice of orbitals often changes a share by 10 to 60% of itself, and typically moves a centre by 0.1 eV, or by 0.3 for an early metal's d and 0.7 for a metal's p."}, "notes": ["Our DFT code projects the states on free atoms' orbitals, made orthogonal by Löwdin's method, and our own script averages over energy, so counts and shares are approximate.", "A shell's centre is the mean energy of the middle 80% of its filled states, over all its element's atoms, and its marks are the means around their 10% and 90% points. Its count includes its share of the bonds, so a formally empty shell has one too.", "What a shell has below the lowest energy that is counted, as in the 2s bands of N, O and F, is left out, so its count can be short.", "Energies are from the valence-band top, and states are counted down to −12 eV, or −17 for Cs 5p, Rb 4p and Ga 4s. A shell may have gaps between its marks, so its centre is a mean and needn't be a level. Weight in a distant band can pull a mark far out, and the centre too.", "The shares of the highest filled and the lowest empty state are means over any states that are degenerate with them. Those within 0.3 eV can differ, since a flatter band nearby can outweigh that state.", "The empty d shell of Cs isn't projected on, so the other atoms' shares take in part of that weight.", "These states are calculated without spin–orbit coupling, which would split Cs 5p and Rb 4p.", "The remaining notes are on the crystal's structure and ground state.", "The gap in r²SCAN is typically 20 to 30% too narrow, by our tests."], "caution": "Some of these results are doubtful; see the notes after them.", "structure": {"cell": {"a": 7.41, "b": 11.827, "c": 7.432, "beta": 105.67}, "sites": [["Cs", "4g", 0, 0.2343, 0], ["Cs", "4i", 0.1364, 0, 0.3442], ["Rb", "4h", 0, 0.2862, 0.5], ["Ga", "4i", 0.3543, 0, 0.8368], ["O", "4i", 0.3756, 0, 0.1011], ["O", "8j", 0.2449, 0.1286, 0.7142]], "relaxed_in": "r²SCAN", "starting_structure": "a calculated one, made by putting other elements into a structure from the Materials Project or the Crystallography Open Database and relaxing it with the learned potential PET-OMat"}, "values": {"filled_shells": {"Cs 5p": {"electrons_per_atom": 5.9, "centre_eV": -7.81, "lower_mark_eV": -8.5, "upper_mark_eV": -7.1}, "Rb 4p": {"electrons_per_atom": 6.0, "centre_eV": -10.41, "lower_mark_eV": -10.6, "upper_mark_eV": -10.0}, "Ga 4s": {"electrons_per_atom": 0.6, "centre_eV": -5.23, "lower_mark_eV": -15.6, "upper_mark_eV": -3.6}, "Ga 4p": {"electrons_per_atom": 0.8, "centre_eV": -2.14, "lower_mark_eV": -5.4, "upper_mark_eV": -1.1}, "O 2p": {"electrons_per_atom": 5.2, "centre_eV": -0.95, "lower_mark_eV": -3.3, "upper_mark_eV": -0.1}}, "shares_within_0.3_eV_of_the_valence_band_top_percent": {"O 2p": 93, "the rest": 7}, "shares_within_0.3_eV_of_the_conduction_band_bottom_percent": {"O 2p": 5, "Ga 4s": 3, "the rest": 92}, "shares_of_the_highest_filled_state_percent": {"O 2p": 96, "the rest": 4}, "shares_of_the_lowest_empty_state_percent": {"Ga 4s": 3, "O 2p": 3, "the rest": 94}}, "ground_state": {"method": "r²SCAN", "program": "our DFT code", "energy_above_hull_meV_per_atom": 10, "magnetic_order": "none"}, "notes_on_the_results": {"notes": ["The highest energy at which Cs 5p holds most of the states is −6.88 eV, and the next band begins 2.30 eV above that. The highest energy at which Rb 4p holds most of the states is −10.08 eV, and the next band begins 1.45 eV above that.", "The rest of the states lies in shells that aren't named, such as most elements' outer s, or in no orbital, as between the atoms. At the conduction-band bottom it is so large that the named shells are a poor description. Most metals' empty p shells aren't projected on, so their neighbours' counts and shares take in part of that weight."]}, "run_times": {"this_property": ["Our DFT code, r²SCAN single point with density of states (14 atoms, 4×4×4 k-mesh, 648-point k-mesh for the density of states): 51 s on 16 vCPUs (Intel Xeon)."]}}